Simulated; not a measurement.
{"formula": "InSiO3", "space_group": "P-31m", "property": "surface energy and band edges", "of": {"face": "(1 0 -1 0)", "termination": "2 O, with Si at 0.19 Å beneath it as cut"}, "method": {"name": "r²SCAN on a slab, with HSE06 for the band edges that are marked so", "program": "dft", "known_error": "In our tests on ten faces, ionisation energies were on average 0.4 eV off in HSE06 and 0.8 in r²SCAN, and up to 1.1 and 1.7 too low (MgO), and seven faces' affinities 0.3 and 0.4 eV off on average, and up to 0.9 and 1.2; the surface energy is untested."}, "notes": ["The band edges are the crystal's own, and leave out the face's states in the gap.", "The cut breaks 12.3 Si–O (1.78 Å) bonds per nm², for the two new faces together.", "The slab is bare and stoichiometric. A learned potential (PET-OMat) chose its cut and starting positions, from which r²SCAN relaxed it, with its middle held. A reconstruction may have been missed.", "The remaining notes are on the crystal's structure and ground state.", "The gap in r²SCAN is typically 20 to 30% too narrow, by our tests."], "structure": {"cell": {"a": 4.75, "c": 6.827}, "sites": [["In", "2e", 0, 0, 0.3007], ["Si", "2c", "1/3", "2/3", 0], ["O", "6k", 0.379, 0, 0.1437]], "relaxed_in": "r²SCAN", "starting_structure": "a calculated one from the Alexandria database", "slab": {"atoms": 50, "thickness_A": 20.6, "surface_cell": {"a": 4.75, "b": 6.83, "gamma": 90.0}}}, "values": {"surface_energy_J_per_m2": 0.96, "ionisation_energy_eV": 7.78, "electron_affinity_eV": 4.21, "ionisation_energy_hse06_eV": 8.28, "electron_affinity_hse06_eV": 3.93, "gap_at_face_eV": 3.14, "empty_surface_states_below_conduction_bottom_eV": 0.43, "tensile_surface_stress_averaged_over_directions_N_per_m": 1.7, "outer_atoms_move_out_from_slab_middle_A": {"O": 0.2}}, "ground_state": {"method": "r²SCAN", "program": "dft", "energy_above_hull_meV_per_atom": 74, "magnetic_order": "none"}, "notes_on_the_results": {"notes": ["The remaining notes are on the crystal's structure and ground state.", "The crystal's relaxation began in space group P-1 with 10 atoms in the primitive cell, and ended within 0.03 Å of the higher symmetry of space group P-31m."]}, "run_times": {"this_property": ["The learned potential PET-OMat, first guess at the structure, which DFT may not use (10 atoms): 10 s on 4 vCPUs (AMD EPYC).", "The learned potential PET-OMat, screening and relaxations of candidate slabs, 3 runs (at most 128 atoms): from 49 s (1 face) to 8.2 min (14 faces) on 16 vCPUs (AMD EPYC), summing to 10 min.", "r²SCAN relaxation in a fixed cell, 7 runs (cell with vacuum): from 10 s (20 atoms, 16 k-points, 5 steps) to 32 s (50 atoms, 12 k-points, 5 steps) on 16 vCPUs (AMD EPYC), summing to 2.1 min.", "r²SCAN single point, 7 runs: from 10 s (30 atoms, 15 k-points, cell with vacuum) to 25 s (30 atoms, 144 k-points, cell with vacuum) on 16 vCPUs, summing to 1.9 min.", "r²SCAN single point, 5 runs: from 9 s (10 atoms, 90 k-points) to 21 s (30 atoms, 6 k-points, cell with vacuum) on 4 vCPUs (AMD EPYC), summing to 71 s.", "r²SCAN single point with band energies, 2 runs (50 atoms, 15 k-points, bands at 29 k-points, cell with vacuum): 35 to 40 s each on 16 vCPUs (AMD EPYC).", "r²SCAN single point with band energies, 2 runs (10 atoms, bands at 1 k-point): 5 s (48 k-points) and 6 s (45 k-points) on 4 vCPUs (AMD EPYC).", "HSE06 single point with band energies (10 atoms, 45 k-points, bands at 5 k-points): 10 s on 16 vCPUs (AMD EPYC).", "HSE06 single point, 3 runs (cell with vacuum): from 33 s (20 atoms, 25 k-points) to 35 s (30 atoms, 6 k-points) on 16 vCPUs (AMD EPYC), summing to 1.7 min.", "Together these used 4.8 vCPU-hours.", "These runs were for 3 cuts of its faces together."]}}